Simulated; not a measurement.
{"formula": "MoCoP", "space_group": "P-62m", "property": "magnetic moments under pressure", "method": {"name": "r²SCAN, from cells of slightly less and more volume with the shape and atoms relaxed, at 0 K", "program": "dft", "known_error": "In our tests of r²SCAN on three strongly magnetic metals, the net moment's fall with pressure was within 12% of the measured one in two of them, but three times too small in YFe₂, and in 29 crystals whose d ln m/d ln V was 1 or more, another meta-GGA found no magnetic order in half, and typically differed by a factor of two in the rest."}, "notes": ["The remaining notes are on the crystal's structure and ground state.", "r²SCAN puts the magnetic metals Cr, Fe and Co too low in energy beside many of their compounds, so one that has been made can seem unstable, most of all where that element is among its competing phases."], "caution": "The crystal's structure or ground state is in some doubt; see the notes after the results.", "structure": {"cell": {"a": 5.759, "c": 3.749}, "sites": [["Mo", "3f", 0.4092, 0, 0], ["Co", "3g", 0.7438, 0, 0.5], ["P", "1a", 0, 0, 0], ["P", "2d", "1/3", "2/3", 0.5]], "relaxed_in": "r²SCAN", "starting_structure": "a calculated one from the Alexandria database"}, "values": {"log_moment_slope_with_log_volume": 10.3, "hydrostatic_bulk_modulus_GPa": 267}, "ground_state": {"method": "r²SCAN", "program": "dft", "energy_above_hull_meV_per_atom": 7, "magnetic_order": "ferromagnetic", "kind_of_order_is_decided_in_this_method": false}, "notes_on_the_results": {"notes": ["With 2% less and more volume (steps of 0.02 in ln V), and the shape and atoms relaxed, in the same magnetic order, the pressure changes by +5.61 and −5.08 GPa, which is a bulk modulus of 267 GPa. Each 1% of volume changes a by 0.31% and c by 0.37%.", "The integral of the spin density's size, which is 0.11 μB per atom, changes by −19.91% when squeezed and by +21.36% when stretched, so d ln m/d ln V is 10.32. The net moment changes by −0.030 and +0.027 μB per formula unit.", "The remaining notes are on the crystal's structure and ground state.", "The crystal lies 7 meV per atom above another structure of this formula, one from the Materials Project in space group Pnma.", "The magnetic order is undecided, since the lowest states are too close to rank with confidence. DFT often gives a metal weak moments that the real one lacks, so this one's may not be real."]}, "run_times": {"this_property": ["r²SCAN relaxation in a fixed cell, 5 runs (9 atoms, 1,053 k-points, spin-polarised): from 14 s (2 steps) to 41 s (3 steps) on 16 vCPUs, summing to 2.4 min."]}}